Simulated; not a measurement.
{"formula": "KBr2F11", "space_group": "I4/mcm", "property": "band gap", "method": {"name": "HSE06, without phonons or spin–orbit coupling, but for the values that name the coupling", "program": "dft"}, "notes": ["Coordinates of k are in the reciprocal axes of the conventional cell."], "structure": {"cell": {"a": 9.53, "c": 10.831}, "sites": [["K", "4a", 0, 0, 0.25], ["Br", "8h", 0.1621, 0.6621, 0], ["F", "4d", 0, 0.5, 0], ["F", "8h", 0.2917, 0.7917, 0], ["F", "32m", 0.0747, 0.2323, 0.3801]], "relaxed_in": "r²SCAN", "starting_structure": "a calculated one from the Alexandria database"}, "values": {"band_gap_eV": 4.46, "gap_type": "direct", "valence_top_at": "zone-boundary point k = (0, 0, 1)", "conduction_bottom_at": "zone-boundary point k = (0, 0, 1)", "least_direct_gap_eV": 4.46, "band_gap_with_spin_orbit_eV": 4.43}, "ground_state": {"method": "r²SCAN", "program": "dft", "energy_above_hull_meV_per_atom": 11, "band_gap_eV": 3.54, "magnetic_order": "none"}, "notes_on_the_results": {"notes": ["The valence bands are as high at the zone-boundary point k = (0.5, 0.5, 0), to within 0.01 eV.", "The gap with spin–orbit coupling is HSE06's, less the 0.03 eV that the coupling takes from the gap in r²SCAN on this structure."], "on_the_method": {"known_error": "In our tests on ten ionic halides to which it gave 4 to 6 eV, HSE06 was 1.1 to 2.6 eV narrower than the measured band gap."}}, "run_times": {"this_property": ["HSE06 single point with band energies (28 atoms, 16 k-points, bands at 3 k-points): 44 s on 16 vCPUs (Intel Xeon).", "r²SCAN+SOC single point with band energies (28 atoms, 3×3×3 k-mesh, with a search for the band edges over many further k-points): 25 s on 16 vCPUs (Intel Xeon).", "Together these used 18 vCPU-minutes.", "Of these, the runs added for a study of the band edges with spin–orbit coupling (methods run: r²SCAN+SOC) used 6.7 vCPU-minutes.", "A calculation may also rest on runs that weren't added for it."]}}